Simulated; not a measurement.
{"material": "YSb on ZnTe(110)", "family": "semiconductors under one contact", "design": {"semiconductor": "ZnTe", "face": "(110)", "contact": "YSb"}, "name": "YSb on ZnTe(110)", "semiconductor": "ZnTe", "semiconductor_face": "(110)", "contact": "YSb", "contact_structure": "rock salt", "contact_space_group": "Fm-3m", "spin": "none, so any magnetic order is left out", "terminating_element": null, "segregated_element": null, "method": "Periodic cells of alternating semiconductor and contact, each with two interfaces and its own orientation of the contact, which takes the strain. The learned potential PET-MAD chose each cell's endings and arrangement. Our DFT code then relaxed all but the semiconductor's middle in r²SCAN (PAW, 480 eV). A barrier joins r²SCAN's Fermi level to the bulk's HSE06 band edges through the electrostatic potential in that middle, with spin–orbit coupling in the valence edge. It and the interface energy are means of the cell's two interfaces. The interface energy is against the bulk semiconductor and the strained contact, whose strain energy is the learned potential's, at the chemical potentials given, which are in the middle of any range that is left free, and against the pure element for any added atoms. That with no reservoir has each cell at the potentials that favour it least, of those that the two crystals allow. A relaxation has settled once its forces are under 0.12 eV/Å and the next step promises under 0.03 eV, or once they are under 0.35 eV/Å and two steps have gained under 0.03 eV.", "check_against_measurements": {"summary": "The calculated electron barriers were compared with 84 published values, for cleanly laid metals and a few silicides on 16 semiconductors, and their difference between two semiconductors under one contact was 0.42 eV off (root mean square), or 0.38 eV without two partly finished cases. Diamond, SiC, GaN and ZnO were then set aside, as their barriers had been 0.6 to 1.2 eV off in separate checks of changing the contact, and on the other eleven it was 0.30 eV off, against 0.58 eV for predicting none, with barriers that were 0.16 eV too low on average, and nearly 0.4 eV on ZnS, ZnTe and CdTe. The difference between two contacts on one III–V crystal was worse than predicting none, and so was that between two nitrides or other such compounds on Si or Ge. On Ge, counting a later comparison, six of the seven contacts that were calculated under 0.35 eV measure 0.49 to 0.60. The ordered alloys, InAs, GaSb, AlSb, AlP, BP, BAs, BeTe, CdSe, the polar faces of CdS, compound contacts on any of these but Si and Ge, hole barriers, interface energies and the effect of changing the face are unchecked.", "properties": {"electron barrier": {"bar": "missed, with an error in a change of 0.42 eV, against a bar of 0.40 and 1.50 for predicting no change, once two partly finished cases are counted", "least_change_taken_as_resolved": "0.45 eV"}}, "failed": {"a barrier's change between two contacts on one III–V crystal": "an error in a change of 0.22 eV, against a bar of 0.40 and 0.17 for predicting no change", "a barrier's change between two nitrides or other such compounds on Si or Ge": "an error in a change of 0.36 eV, against a bar of 0.40 and 0.26 for predicting no change"}}, "notes": ["every interface is clean and at 0 K; the search lets the outer 3 to 4 Å of each crystal mix, which for a reactive metal can take up most or all of the contact, as that may be only 11 Å thick", "the search is short and can miss the lowest arrangement, and the barriers have no image lowering or band bending", "the k-mesh is shifted to leave out the zone's centre, so states at a band's very edge aren't sampled; a negative barrier means that the Fermi level lies in the band, and its size is rough", "VASP supplied the band edges' small steps from the k-mesh to the true extrema, and the spin–orbit shift"], "caution": "Some of these results are doubtful; see the notes after them.", "electron_barrier_eV": 0.01, "hole_barrier_eV": 1.95, "hse06_band_gap_eV": 1.96, "interface_energy_J_per_m2": -0.6, "interface_energy_with_no_reservoir_J_per_m2": 0.61, "values_are": "means over the cells", "cells_without_a_result": 0, "barrier_standard_error_eV": 0.14, "barrier_standard_error_is": "from the 0.14 eV by which such a contact's cells usually scatter", "chemical_potentials_against_the_elements_eV": {"Zn": -0.57, "Te": -0.57, "Y": -1.42, "Sb": -1.42}, "cells": [{"contact_face": "(110)", "contact_strains_percent": [-1.5, -1.5], "area_angstrom2": 52.9, "formula": "Sb8Te24Y12Zn20", "electron_barrier_eV": 0.01, "hole_barrier_eV": 1.95, "interface_energy_J_per_m2": -0.6, "k_mesh": [4, 4, 1], "largest_force_eV_per_angstrom": 0.049, "relaxation_settled": true, "thickest_mixed_layer_angstrom": 0.0, "contact_atoms": 20, "contact_atoms_over_3.6_angstrom_from_the_semiconductors": 12, "structure_from_the_learned_potential": {"lattice_angstrom": [[4.324, 6.115, 0.0], [-4.324, 6.115, 0.0], [4.328, -0.011, 35.193]], "species": ["Y", "Y", "Sb", "Sb", "Y", "Y", "Te", "Te", "Te", "Te", "Zn", "Zn", "Zn", "Te", "Zn", "Te", "Te", "Te", "Zn", "Zn", "Te", "Te", "Zn", "Zn", "Te", "Te", "Zn", "Zn", "Te", "Te", "Zn", "Zn", "Te", "Te", "Zn", "Zn", "Te", "Te", "Zn", "Zn", "Te", "Te", "Zn", "Zn", "Zn", "Zn", "Te", "Te", "Te", "Te", "Y", "Y", "Sb", "Sb", "Y", "Y", "Y", "Y", "Sb", "Sb", "Y", "Y", "Sb", "Sb"], "cartesian_positions_angstrom": [[0.001, 1.8, -14.322], [0.001, 7.915, -14.322], [-0.002, 4.855, -14.284], [-0.002, 10.97, -14.284], [-2.162, 4.813, -12.189], [2.162, 4.813, -12.189], [-2.163, 7.85, -12.026], [2.16, 7.85, -12.026], [0.001, 10.782, -9.815], [0.001, 4.667, -9.815], [-2.156, 9.116, -9.635], [2.168, 9.116, -9.635], [0.0, 12.211, -7.536], [-2.163, 7.609, -7.562], [0.0, 6.096, -7.536], [2.161, 7.61, -7.562], [0.0, 10.701, -5.405], [0.0, 4.586, -5.405], [2.162, 3.057, -5.405], [-2.162, 3.057, -5.405], [-2.162, 7.643, -3.243], [2.162, 7.643, -3.243], [-4.324, 6.115, -3.243], [0.0, 6.115, -3.243], [0.0, 10.701, -1.081], [0.0, 4.586, -1.081], [-2.162, 9.172, -1.081], [-2.162, 3.057, -1.081], [-2.162, 7.643, 1.081], [2.162, 7.643, 1.081], [-4.324, 6.115, 1.081], [0.0, 6.115, 1.081], [0.0, 10.701, 3.243], [0.0, 4.586, 3.243], [-2.162, 9.172, 3.243], [-2.162, 3.057, 3.243], [-2.162, 7.643, 5.405], [2.162, 7.643, 5.405], [-4.324, 6.115, 5.405], [0.0, 6.115, 5.405], [0.002, 4.545, 7.557], [0.002, 10.66, 7.557], [-2.158, 9.148, 7.542], [2.166, 9.148, 7.542], [0.012, 12.162, 9.635], [0.013, 6.047, 9.635], [-2.157, 7.71, 9.814], [2.166, 7.712, 9.814], [0.0, 10.892, 12.023], [-0.0, 4.777, 12.023], [0.002, 7.856, 12.19], [0.002, 1.741, 12.19], [-2.161, 7.9, 14.284], [2.163, 7.9, 14.284], [2.167, 4.846, 14.318], [-2.157, 4.846, 14.318], [0.006, 7.89, 16.529], [0.006, 1.776, 16.529], [0.003, 10.95, 16.474], [0.003, 4.835, 16.474], [-2.155, 4.834, 18.662], [2.169, 4.834, 18.662], [-2.159, 7.893, 18.718], [2.165, 7.893, 18.718]]}, "structure_relaxed_in_r2scan": {"lattice_angstrom": [[4.324, 6.115, 0.0], [-4.324, 6.115, 0.0], [4.33, -0.015, 35.132]], "species": ["Y", "Y", "Sb", "Sb", "Y", "Y", "Te", "Te", "Te", "Te", "Zn", "Zn", "Zn", "Te", "Zn", "Te", "Te", "Te", "Zn", "Zn", "Te", "Te", "Zn", "Zn", "Te", "Te", "Zn", "Zn", "Te", "Te", "Zn", "Zn", "Te", "Te", "Zn", "Zn", "Te", "Te", "Zn", "Zn", "Te", "Te", "Zn", "Zn", "Zn", "Zn", "Te", "Te", "Te", "Te", "Y", "Y", "Sb", "Sb", "Y", "Y", "Y", "Y", "Sb", "Sb", "Y", "Y", "Sb", "Sb"], "cartesian_positions_angstrom": [[-0.0, 1.817, -14.298], [-0.0, 7.931, -14.298], [-0.0, 4.87, -14.274], [-0.0, 10.985, -14.274], [-2.162, 4.809, -12.194], [2.162, 4.809, -12.194], [-2.162, 7.844, -11.988], [2.162, 7.844, -11.988], [0.0, 10.745, -9.779], [0.0, 4.63, -9.779], [-2.16, 9.138, -9.64], [2.163, 9.138, -9.64], [0.0, 12.21, -7.585], [-2.161, 7.619, -7.538], [0.0, 6.096, -7.585], [2.162, 7.619, -7.538], [0.0, 10.701, -5.405], [0.0, 4.586, -5.405], [2.162, 3.057, -5.405], [-2.162, 3.057, -5.405], [-2.162, 7.643, -3.243], [2.162, 7.643, -3.243], [-4.324, 6.115, -3.243], [0.0, 6.115, -3.243], [0.0, 10.701, -1.081], [0.0, 4.586, -1.081], [-2.162, 9.172, -1.081], [-2.162, 3.057, -1.081], [-2.162, 7.643, 1.081], [2.162, 7.643, 1.081], [-4.324, 6.115, 1.081], [0.0, 6.115, 1.081], [0.0, 10.701, 3.243], [0.0, 4.586, 3.243], [-2.162, 9.172, 3.243], [-2.162, 3.057, 3.243], [-2.162, 7.643, 5.405], [2.162, 7.643, 5.405], [-4.324, 6.115, 5.405], [0.0, 6.115, 5.405], [0.004, 4.559, 7.539], [0.003, 10.673, 7.539], [-2.158, 9.148, 7.59], [2.165, 9.148, 7.59], [0.007, 12.185, 9.647], [0.008, 6.07, 9.647], [-2.156, 7.678, 9.785], [2.168, 7.679, 9.785], [0.006, 10.889, 11.997], [0.006, 4.774, 11.997], [0.005, 7.854, 12.203], [0.005, 1.739, 12.203], [-2.156, 7.914, 14.285], [2.167, 7.914, 14.285], [2.167, 4.861, 14.309], [-2.156, 4.861, 14.309], [0.006, 7.901, 16.489], [0.006, 1.786, 16.489], [0.006, 10.956, 16.45], [0.006, 4.841, 16.45], [-2.156, 4.843, 18.657], [2.168, 4.843, 18.657], [-2.156, 7.898, 18.696], [2.168, 7.898, 18.696]]}}], "notes_on_the_results": {"notes": ["in cell 1 the two interfaces together are rich in the semiconductor's anions, as the search could choose among a face's endings and add atoms; a real contact with fewer to draw on could have another barrier", "at electron barriers under 0.19 eV the Fermi level is inside r²SCAN's own conduction band, whose electrons may hold the barrier up", "a negative interface energy may mean that the two crystals gain by reacting, or may come from where a free chemical potential was put in its range. The barrier is that of the arrangements found, and another search could give a different one", "the search could add or remove atoms at the chemical potentials given, as if from a reservoir, and the interface energy includes what that gained; had the two crystals been their only source, with pure elements left over, the same cells would give 0.61 J/m², or less if those elements reacted in turn", "the calculated gap is 0.2 to 0.4 eV narrower than the measured one"]}, "run_times": ["structure search with the learned potential PET-MAD, 3 runs (64 to 119 atoms): 240 to 658 s each on 16 vCPUs (AMD EPYC, Intel Xeon).", "r²SCAN relaxation in our DFT code (64 atoms): 49 s on 16 vCPUs (AMD EPYC).", "r²SCAN single point in our DFT code (64 atoms): 184 s on 16 vCPUs (AMD EPYC)."]}